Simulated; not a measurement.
{"formula": "AgCdAlTe3", "space_group": "Cm", "property": "point defect", "of": {"defect": "In on Cd's site"}, "method": {"name": "r²SCAN+rVV10 supercell at one k-point, searched from several starting structures in PBEsol, corrected for its size, and set against HSE06's band edges", "program": "VASP 6.6.1, with our DFT code for the band edges and the permittivity, and pydefect 0.10.1 for the correction"}, "notes": ["Charges from +1 to −1 were calculated, in a supercell of 48 atoms whose images lie 10.9 Å apart. There, at one mean-value k-point, away from Γ, VASP relaxed twelve defect structures with PBEsol, and then, with r²SCAN+rVV10, the best at each charge that the defect held. A relaxation stops, often at its first step in the second functional, once it is predicted to gain under 4 meV more in the first or 8 meV in the second, and that gain is counted. One that runs out of steps may have up to 50 meV left. The size correction (after Kumagai and Oba) uses a static permittivity of 9.8 to 10.3 by axis.", "The remaining notes are on the crystal's structure and ground state.", "r²SCAN+rVV10 puts Cu's and Ag's filled d levels too high, so such a compound's gap is typically 0.6 to 1.1 eV too narrow, and can close."], "caution": "Some of these results are doubtful; see the notes after them.", "values": {"host_band_gap_eV": 1.32, "stable_charges": null, "transition_levels": [{"charges": "+1/0", "above_valence_band_eV": null, "below_conduction_band_eV": null}, {"charges": "0/-1", "above_valence_band_eV": null, "below_conduction_band_eV": null}], "formation_energy_with_fermi_level_at_valence_band_top_eV": {"+1": -0.15, "0": null, "-1": 2.2}, "formation_energy_with_fermi_level_in_mid_gap_eV": null, "growth_for_these_energies": {"favours_the_defect": "most", "chemical_potentials_from_elements_at_0_K_eV": {"In": -0.66, "Cd": -0.7}, "in_equilibrium_with": ["the phases into which the crystal would decompose, in its place", "elemental Ag", "solid CdTe from the Materials Project", "solid AgAlTe₂ from the Materials Project", "solid CdInAlTe₄ from OQMD"]}, "unpaired_electrons": {"+1": 0, "0": 1, "-1": 0}}, "structure": {"cell": {"a": 14.828, "b": 4.427, "c": 6.434, "beta": 115.74}, "sites": [["Ag", "2a", 0, 0, 0], ["Cd", "2a", 0.3283, 0, 0.3257], ["Al", "2a", 0.6595, 0, 0.6421], ["Te", "2a", 0.1602, 0, 0.8833], ["Te", "2a", 0.5014, 0, 0.2558], ["Te", "2a", 0.8242, 0, 0.5899]], "relaxed_in": "r²SCAN+rVV10", "starting_structure": "a calculated one, made by putting other elements into a structure from the Materials Project or the Crystallography Open Database and relaxing it with the learned potential PET-OMat"}, "ground_state": {"method": "r²SCAN+rVV10", "program": "our DFT code", "energy_above_hull_meV_per_atom": 20, "magnetic_order": "none"}, "notes_on_the_results": {"notes": ["Aligned by the mean electrostatic potential, HSE06's valence-band top lies 0.30 eV below r²SCAN+rVV10's, and its conduction-band bottom 0.12 eV above r²SCAN+rVV10's, whose gap is 0.90 eV with the supercell's settings. These values leave out spin–orbit coupling, which narrows the ground state's gap by 0.07 eV. Unless it is said below, a deep level stays put while those edges move, so its depth changes by that edge's shift.", "At a charge of +1, it has 4 Te at 2.79 to 2.85 Å, where Cd had 4 Te at 2.79 to 2.86 Å. At a charge of −1, it has 3 Te at 2.93 to 3.07 Å, 1 Ag at 3.05 Å, 1 Cd at 3.14 Å and 1 Al at 3.18 Å, where Cd had 4 Te at 2.79 to 2.86 Å (of which 1 Te is now 4.35 Å away), and lies 2.0 Å off the site. At a charge of 0 the defect has the localised electron. 33% of its orbital is on one In, with 48% in all on four Te nearby. The In's 4 bonds to Te, of 2.79 to 2.85 Å, lengthen by 0.15 Å.", "These energies put the crystal 20 meV per atom above its competing phases of other formulas, which is within the functional's error, so it is taken as level with them, which narrows the chemical potentials' range or fixes them.", "The following capture's numbers are only for information, and aren't settled, since the energy of one of its two charges isn't. At a charge of 0 the defect can capture a hole from the valence-band top, which frees 1.16 eV. The atoms then move, by 5.6 amu^½ Å in mass-weighted distance, and give 0.35 eV to phonons, so the emission peaks at 0.80 eV. Of that relaxation, 0.04 eV is the correction for the cell's size, mostly for the ions' polarisation beyond it. The motion and its forces are only those within the cell. By the forces that set off that motion, the phonons' mean energy is 18 meV, and so the Huang–Rhys factor is 20. That makes the band 0.19 eV wide at half its height in the cold, and 0.33 eV at 300 K. The two states' parabolas cross 0.45 eV up, which is the classical barrier to capture without light. Any error in HSE06's gap passes into these energies.", "At a charge of 0 the electron is loosely trapped. In our tests such ones came out up to 1.1 eV deeper than in HSE06, so that charge's energy and levels aren't settled. That charge may be the lowest in mid-gap, so the energy there isn't settled.", "These numbers aren't settled, and are only for information. The charges that came out stable are +1, 0 and −1. With the Fermi level at the valence-band top, the formation energy came out at 1.00 eV at a charge of 0. A localised carrier's energy is from an orbital of the distorted cell without it, and moves with its band edge from r²SCAN to HSE06. Counted from the valence-band top, the runs put the level (+1/0) at 1.16 eV and the level (0/−1) at 1.20 eV. In mid-gap the formation energy came out at 0.51 eV.", "With the Fermi level less than 0.15 eV above the valence-band top its energy is below zero, so it would form until it had pushed the Fermi level back.", "At a charge of −1 it has moved so far that it is really an interstitial beside a vacancy. Only the nearest neighbours are listed, so longer bonds may be left out."], "on_the_method": {"known_error": "Twenty donors' levels were 0.15 eV from measured ones on average, but the seven deeper than 0.1 eV were 0.4 off and the worst 1.4; formation energies were 0.5 eV off for Schottky and Frenkel pairs, nearly all in halides, and a like calculation of neutral oxygen vacancies was 0.8 eV off."}}, "run_times": {"this_property": ["Our DFT code, r²SCAN single point, 2 runs (6 atoms): 5 s (48 k-points) and 29 s (192 k-points) on 4 vCPUs.", "Our DFT code, r²SCAN single point with band energies (6 atoms, 135 k-points, bands at 164 k-points): 17 s on 16 vCPUs (Intel Xeon).", "Our DFT code, r²SCAN single point with band energies (6 atoms, 135 k-points, bands at 21 k-points): 22 s on 4 vCPUs (Intel Xeon Platinum 8488C).", "Our DFT code, HSE06 single point with band energies (6 atoms, 72 k-points, bands at 2 k-points): 77 s on 16 vCPUs (AMD EPYC).", "Our DFT code, HSE06 single point (6 atoms, 72 k-points): 59 s on 16 vCPUs (AMD EPYC).", "Our DFT code, r²SCAN single point with band energies (6 atoms, 135 k-points, bands at 4 k-points): 14 s on 4 vCPUs (AMD EPYC).", "Our DFT code, r²SCAN DFPT Γ-point phonons, permittivity and Born charges with their ground state (6 atoms, 135 k-points, further k-points of its own for the field's response): 66 s on 16 vCPUs (AMD EPYC).", "pydefect, finite-size charge corrections, 17 runs: 1 to 4 s each on 4 vCPUs (AMD EPYC), summing to 42 s.", "Its runs, timed or not, include those on the perfect crystal, and any on an element, but not those behind its hull of competing phases."]}}